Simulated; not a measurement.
{"material": "amorphous SiO₂/largely crystalline HfO₂ with an oxide layer of 50% Dy and 50% Sr", "family": "dipole layers between amorphous silica and largely crystalline hafnia", "design": {"dopant": "Dy", "codopant": "Sr", "share": 50}, "added_cations_1e14_per_cm2": {"Dy": 3.63, "Sr": 3.63}, "method": "Learned potentials made this structure. NEP89 quenched the two films, and PET-MAD relaxed them, and then, with every mass set to 25 u, melted the middle of the stack at 5000 K, held it at 3200 K for 4.5 ps, cooled it to 1400 K in 9 ps and then to 100 K, and relaxed it. r²SCAN in our DFT code at 500 eV (PAW, Γ point, dipole correction) then relaxed it for up to 12 steps, towards 0.12 eV/Å. Atoms tagged 0 stayed where the potentials put them, and those tagged 2 moved as one body. The undoped stacks' and crystalline oxides' values were calculated beforehand in our DFT code, with the same PAW files. A threshold shift is the vacuum step of a blank, which is the same stack with a layer of HfO₂, less this stack's. The learned potential is poor for open 4f shells, so it melted Y in place of Dy, and only the DFT relaxation tells the two apart. There Dy is trivalent, with its 4f electrons held in the core, so their levels are left out of the gap.", "check_against_measurements": "This method missed its check: for six elements, differences between mean shifts were 0.32 V off, where 0.25 was allowed and predicting no change gives 0.44. That supports a large change's direction, and not its size. The other quantities are unchecked. Measured with Dy alone, in other stacks: about −0.25 V from a 1 nm cap, of which an unknown share reached the interface (Van Elshocht et al., Journal of Vacuum Science and Technology B 27, 209, 2009). Measured with Sr alone, in other stacks: the most negative of five caps of unknown dose (Kirsch et al., Applied Physics Letters, 2008), whose shifts were 0.25 to 0.6 V in size (Sivasubramani et al., VLSI Symposium 2007).", "limits": "There is no silicon channel, gate metal or fixed charge, and the layer was put at the interface by hand. The potentials have no explicit long-range electrostatics. PET-MAD's energies favour large dipoles more than r²SCAN's do, so it probably exaggerates differences between layers. The slab's free faces can set its gap. The melt's height is fixed by an assumed volume for each oxide, which the added thickness mostly repeats.", "note": "This is one small glass. Its step scatters from glass to glass by 0.6 to 1.2 V, depending on the layer, so only the mean of many is a prediction. A state's shares are as our DFT code divides it among the atoms, and another division would give other shares.", "caution": "Some of these results are doubtful; see the notes after them.", "zero_of_the_shifts": "The blank only adds HfO₂ to HfO₂, which should shift nothing, yet its vacuum step lies 0.26 ± 0.05 V from that of the stack with no layer, for an unknown cause. So the zero of these shifts is unsure by about that much, and those from the blank were mostly more negative than the measured ones.", "threshold_shift_of_all_cells_V": {"mean": -0.905, "standard_error": 0.085, "cells": 127, "mean_from_the_stack_with_no_layer": -0.65}, "r2SCAN": {"vacuum_step_hafnia_less_silica_eV": -0.608, "slab_gap_eV": 4.21, "highest_filled_state_shares": {"Si": 0.0, "O": 0.96, "Hf": 0.03, "Dy": 0.0, "Sr": 0.0}, "lowest_empty_state_shares": {"Si": 0.0, "O": 0.44, "Hf": 0.55, "Dy": 0.0, "Sr": 0.01}, "threshold_shift_V": -0.9, "largest_force_left_eV_per_angstrom": 0.084, "dopants": {"Dy": {"effective_coordination_number": 4.78, "oxygen_bond_angstrom": 2.24, "share_of_its_oxygens_on_Si": 0.61, "share_of_its_oxygens_on_Hf": 0.44}, "Sr": {"effective_coordination_number": 4.78, "oxygen_bond_angstrom": 2.548, "share_of_its_oxygens_on_Si": 0.74, "share_of_its_oxygens_on_Hf": 0.42}}, "Si_O_Si_bridges": 38, "oxygens_on_one_Si": 20, "O_O_bonds": 0}, "structure_from_the_learned_potentials": {"cell_angstrom": [10.5, 10.5, 29.0], "elements": "Si O O O O O O Si O Si O O Si O Si Si O O O O O O O Si O Si Si Si O Si O O Si O Si O O O Si Si O O O O O O Si Si O O O O O O Si Si O O O O O Si Si O O O O Si O Si O Si O Hf Hf O Hf Hf Hf O O Hf Hf O O Hf Hf O Hf O O O O O O O Hf O Hf Hf O O O Hf O O O O O O Hf O O Hf O O O Hf O O O Hf O O O Hf O Hf O O O O O O O Hf Hf O Hf Hf O O O O Dy O O Sr Sr O Sr O Sr O Dy Dy O O Dy O O O", "tags": "000101010101000101100110101010011100000101101001111000110010110010111110122221212221221211212122211112212211221111111222222112211121212112212111111111111111111111", "positions_angstrom": [[4.192, 7.309, 6.149], [10.113, 2.678, 6.825], [5.676, 0.878, 5.027], [6.96, 2.393, 16.812], [7.445, 2.252, 6.533], [6.818, 4.775, 17.567], [2.158, 2.069, 6.304], [6.566, 3.857, 16.214], [2.629, 6.923, 5.922], [2.162, 6.894, 11.825], [1.363, 6.406, 8.25], [4.475, 4.405, 13.131], [7.486, 5.762, 8.484], [6.693, 7.176, 8.37], [5.198, 10.013, 5.846], [8.255, 0.348, 9.668], [8.448, 8.192, 6.283], [7.712, 4.992, 9.922], [1.277, 7.692, 10.645], [10.499, 6.681, 5.882], [5.989, 3.708, 5.159], [3.724, 2.831, 10.266], [5.227, 8.447, 10.235], [3.377, 1.341, 7.099], [0.177, 9.699, 17.049], [1.363, 6.176, 6.622], [10.329, 1.693, 11.282], [5.959, 2.256, 5.909], [7.378, 0.476, 12.933], [1.162, 3.162, 6.985], [6.44, 9.789, 6.867], [8.805, 4.919, 12.411], [5.196, 7.798, 11.813], [9.475, 0.382, 10.743], [8.837, 1.728, 7.13], [5.156, 6.067, 5.79], [8.263, 9.516, 8.686], [6.666, 4.734, 7.529], [5.213, 7.354, 8.987], [6.681, 9.736, 13.784], [4.788, 8.552, 5.243], [3.052, 5.404, 15.169], [4.835, 5.959, 9.665], [4.737, 2.256, 7.009], [6.795, 0.567, 10.407], [1.644, 3.34, 8.541], [6.424, 5.077, 5.935], [6.48, 1.376, 11.884], [4.936, 1.174, 12.344], [1.395, 6.79, 13.209], [2.202, 5.532, 10.858], [8.926, 6.031, 7.8], [8.643, 1.626, 8.737], [3.774, 10.405, 6.515], [4.522, 5.006, 14.6], [9.06, 4.6, 10.861], [4.245, 7.67, 7.747], [7.83, 5.786, 5.435], [6.14, 6.541, 12.037], [1.404, 4.589, 6.299], [10.167, 5.565, 10.153], [1.08, 6.242, 9.829], [8.938, 6.659, 6.29], [8.978, 0.225, 6.517], [9.656, 3.086, 10.764], [2.813, 1.052, 8.597], [5.538, 9.058, 12.779], [2.376, 2.366, 9.595], [1.358, 1.638, 10.641], [1.48, 0.193, 16.77], [6.821, 2.918, 11.711], [8.029, 9.513, 7.075], [0.643, 6.893, 20.122], [9.537, 1.57, 23.546], [4.289, 9.403, 22.445], [0.79, 7.964, 23.97], [6.038, 1.568, 23.547], [0.952, 3.188, 18.484], [9.537, 6.819, 23.545], [4.412, 9.702, 20.292], [2.539, 8.287, 22.153], [7.787, 9.406, 22.448], [2.538, 6.816, 23.542], [2.728, 7.357, 18.843], [0.785, 5.524, 23.912], [0.788, 4.153, 22.444], [0.858, 5.966, 14.971], [7.783, 5.526, 23.919], [2.584, 0.221, 19.823], [5.959, 3.16, 19.295], [7.789, 2.718, 23.972], [0.758, 1.583, 19.73], [6.038, 3.039, 22.157], [1.996, 0.061, 15.251], [7.789, 7.968, 23.973], [4.287, 7.965, 23.971], [7.786, 4.156, 22.447], [2.341, 4.675, 18.156], [7.497, 0.369, 16.674], [6.451, 8.697, 19.122], [5.383, 6.988, 18.469], [2.538, 3.036, 22.152], [4.286, 2.715, 23.971], [0.887, 8.106, 18.306], [7.783, 0.277, 23.921], [9.526, 0.317, 21.961], [3.72, 1.788, 19.809], [1.552, 7.165, 16.521], [0.79, 2.715, 23.97], [2.533, 0.312, 21.96], [2.344, 5.711, 19.936], [7.592, 6.861, 19.653], [6.104, 0.255, 18.482], [5.643, 1.314, 20.071], [1.347, 1.794, 17.102], [9.781, 6.946, 18.073], [8.821, 0.91, 15.319], [0.788, 9.403, 22.444], [9.537, 8.291, 22.157], [6.033, 0.316, 21.961], [0.785, 0.274, 23.914], [4.288, 4.154, 22.444], [2.534, 5.562, 21.96], [7.922, 9.499, 20.293], [7.457, 8.966, 17.439], [6.038, 6.816, 23.546], [6.032, 5.565, 21.959], [9.455, 5.84, 19.75], [0.684, 9.561, 20.122], [0.819, 4.326, 20.31], [4.288, 0.274, 23.916], [9.537, 6.731, 14.852], [6.039, 8.289, 22.157], [4.236, 4.933, 20.305], [9.526, 5.566, 21.96], [6.08, 5.334, 19.611], [9.483, 0.395, 19.868], [9.538, 3.04, 22.157], [2.538, 1.567, 23.544], [7.909, 2.935, 18.719], [4.288, 5.523, 23.915], [7.88, 1.709, 20.31], [7.902, 4.43, 20.277], [8.867, 1.163, 18.096], [9.284, 2.864, 14.279], [5.587, 6.177, 15.023], [5.026, 3.733, 15.645], [3.981, 0.02, 10.581], [3.981, 1.414, 14.622], [3.597, 7.603, 12.044], [7.912, 6.813, 16.698], [0.3, 4.104, 15.031], [10.171, 9.657, 14.366], [7.612, 4.294, 15.051], [5.18, 4.351, 11.101], [7.642, 6.251, 13.681], [7.74, 8.573, 14.125], [9.629, 4.068, 18.349], [3.552, 6.417, 17.072], [6.046, 10.44, 15.129], [2.468, 10.017, 17.932], [10.388, 1.576, 12.871]]}, "structure_after_r2SCAN": {"cell_angstrom": [10.5, 10.5, 29.0], "elements": "Si O O O O O O Si O Si O O Si O Si Si O O O O O O O Si O Si Si Si O Si O O Si O Si O O O Si Si O O O O O O Si Si O O O O O O Si Si O O O O O Si Si O O O O Si O Si O Si O Hf Hf O Hf Hf Hf O O Hf Hf O O Hf Hf O Hf O O O O O O O Hf O Hf Hf O O O Hf O O O O O O Hf O O Hf O O O Hf O O O Hf O O O Hf O Hf O O O O O O O Hf Hf O Hf Hf O O O O Dy O O Sr Sr O Sr O Sr O Dy Dy O O Dy O O O", "tags": "000101010101000101100110101010011100000101101001111000110010110010111110122221212221221211212122211112212211221111111222222112211121212112212111111111111111111111", "positions_angstrom": [[4.192, 7.309, 6.149], [10.113, 2.678, 6.825], [5.676, 0.878, 5.027], [6.978, 2.706, 16.665], [7.445, 2.252, 6.533], [6.852, 5.121, 17.373], [2.158, 2.069, 6.304], [6.588, 4.161, 16.067], [2.629, 6.923, 5.922], [2.238, 6.932, 11.783], [1.363, 6.406, 8.25], [4.472, 4.587, 13.018], [7.486, 5.762, 8.484], [6.693, 7.176, 8.37], [5.198, 10.013, 5.846], [8.252, 0.355, 9.663], [8.448, 8.192, 6.283], [7.736, 5.014, 9.919], [1.418, 7.764, 10.575], [10.499, 6.681, 5.882], [5.989, 3.708, 5.159], [3.71, 2.84, 10.261], [5.198, 8.491, 10.189], [3.377, 1.341, 7.099], [0.212, 10.046, 16.897], [1.363, 6.176, 6.622], [10.324, 1.77, 11.235], [5.959, 2.256, 5.909], [7.392, 0.543, 12.844], [1.162, 3.162, 6.985], [6.44, 9.789, 6.867], [8.883, 4.895, 12.405], [5.264, 7.875, 11.772], [9.464, 0.435, 10.753], [8.837, 1.728, 7.13], [5.156, 6.067, 5.79], [8.263, 9.516, 8.686], [6.666, 4.734, 7.529], [5.213, 7.354, 8.987], [6.651, 9.87, 13.734], [4.788, 8.552, 5.243], [3.086, 5.69, 15.025], [4.833, 5.962, 9.655], [4.737, 2.256, 7.009], [6.783, 0.586, 10.356], [1.644, 3.34, 8.541], [6.424, 5.077, 5.935], [6.497, 1.438, 11.804], [4.953, 1.303, 12.285], [1.394, 6.917, 13.114], [2.196, 5.551, 10.849], [8.926, 6.031, 7.8], [8.643, 1.626, 8.737], [3.774, 10.405, 6.515], [4.539, 5.256, 14.46], [9.101, 4.647, 10.833], [4.245, 7.67, 7.747], [7.83, 5.786, 5.435], [6.301, 6.693, 11.92], [1.404, 4.589, 6.299], [10.16, 5.709, 10.185], [1.102, 6.302, 9.83], [8.938, 6.659, 6.29], [8.978, 0.225, 6.517], [9.727, 3.159, 10.624], [2.813, 1.052, 8.597], [5.517, 9.182, 12.709], [2.374, 2.361, 9.583], [1.359, 1.616, 10.618], [1.528, 0.509, 16.587], [6.872, 2.967, 11.604], [8.029, 9.513, 7.075], [0.695, 7.248, 19.927], [9.583, 1.947, 23.339], [4.336, 9.78, 22.238], [0.837, 8.342, 23.762], [6.084, 1.945, 23.34], [1.011, 3.548, 18.237], [9.583, 7.196, 23.338], [4.444, 10.08, 20.097], [2.585, 8.664, 21.946], [7.833, 9.783, 22.241], [2.585, 7.193, 23.335], [2.796, 7.708, 18.66], [0.831, 5.901, 23.705], [0.834, 4.53, 22.236], [0.898, 6.228, 14.927], [7.829, 5.903, 23.712], [2.621, 0.604, 19.622], [6.011, 3.522, 19.104], [7.836, 3.096, 23.765], [0.808, 1.942, 19.494], [6.085, 3.416, 21.95], [2.014, 0.333, 15.061], [7.836, 8.345, 23.766], [4.334, 8.342, 23.764], [7.833, 4.533, 22.239], [2.39, 5.05, 17.925], [7.514, 0.694, 16.538], [6.499, 9.044, 18.967], [5.446, 7.342, 18.264], [2.585, 3.413, 21.944], [4.332, 3.092, 23.764], [0.947, 8.449, 18.142], [7.83, 0.654, 23.714], [9.572, 0.694, 21.754], [3.755, 2.169, 19.574], [1.632, 7.544, 16.336], [0.837, 3.092, 23.763], [2.58, 0.689, 21.753], [2.403, 6.057, 19.727], [7.652, 7.218, 19.444], [6.147, 0.61, 18.314], [5.672, 1.687, 19.878], [1.44, 2.117, 16.89], [9.856, 7.261, 17.853], [8.825, 1.188, 15.17], [0.835, 9.78, 22.237], [9.583, 8.668, 21.95], [6.08, 0.693, 21.754], [0.831, 0.651, 23.707], [4.334, 4.531, 22.237], [2.581, 5.939, 21.752], [7.984, 9.856, 20.098], [7.527, 9.311, 17.304], [6.085, 7.194, 23.338], [6.078, 5.942, 21.752], [9.521, 6.182, 19.54], [0.738, 9.92, 19.928], [0.873, 4.679, 20.082], [4.335, 0.651, 23.709], [9.595, 7.0, 14.704], [6.086, 8.667, 21.95], [4.287, 5.297, 20.095], [9.572, 5.943, 21.753], [6.131, 5.682, 19.414], [9.537, 0.751, 19.669], [9.584, 3.418, 21.95], [2.585, 1.944, 23.337], [7.968, 3.282, 18.544], [4.334, 5.9, 23.708], [7.935, 2.068, 20.125], [7.959, 4.792, 20.076], [8.906, 1.507, 17.909], [9.364, 3.148, 14.203], [5.621, 6.423, 14.828], [5.052, 4.005, 15.506], [3.869, 0.01, 10.703], [4.011, 1.701, 14.553], [3.69, 7.571, 12.057], [7.924, 7.185, 16.53], [0.334, 4.368, 15.104], [10.162, 9.879, 14.297], [7.646, 4.544, 14.9], [5.19, 4.327, 11.03], [7.735, 6.405, 13.57], [7.696, 8.712, 14.114], [9.68, 4.394, 18.137], [3.634, 6.799, 16.882], [6.023, 10.646, 15.035], [2.526, 10.345, 17.742], [10.39, 1.758, 12.819]]}, "notes_on_the_results": {"known_limit": "Where our DFT code holds a lanthanide's 4f shell in the core, it uses pslibrary's PAW files with an added f projector. That projector was set by agreement with VASP, so a repeat in VASP isn't wholly independent. "}, "run_times": ["melt and quench of 2 cells with the learned potential PET-MAD, 64 runs (162 atoms): 2,756 to 5,917 s each on 4 vCPUs (AMD EPYC, Intel Xeon).", "r²SCAN relaxation in our DFT code, 128 runs (162 atoms): 117 to 657 s each on 16 vCPUs (AMD EPYC, Intel Xeon).", "HSE06 single point in our DFT code, 3 runs (162 atoms): 577 to 1,061 s each on 16 vCPUs (AMD EPYC, Intel Xeon)."]}